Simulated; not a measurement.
{"formula": "Sr3IrIn3Ge2", "space_group": "P-62m", "property": "relaxed structure and formation energy", "method": {"name": "r²SCAN", "program": "dft", "known_error": "On alloys and other crystals with few anions or none in our tests, it missed measured formation enthalpies by 0.05 eV per atom and volumes by 1.5% on average. Its competing phases and elements may have used any of our builds. Put on one zero, their energies agreed within 0.13 meV per atom in nine of ten, but about one magnetic run in fifty ended in another state."}, "notes": ["A learned potential took the relaxation's first steps, and DFT finished it. No distortion of lower symmetry was looked for, except any that an order of spins or orbitals brings, so the crystal may be unstable against one.", "The values with spin–orbit coupling rest on a further run, with no atom moved. All the others leave it out.", "The hull is built from a list of measured and predicted phases of these elements, in the same method. Most of those were relaxed by a learned potential and then loosely by DFT, which in a few left the potential's cell as it was.", "In our tests the cohesive energies of 22 transition metals missed by 0.4 eV per atom on average, and a compound carries its elements' errors in proportion.", "The states at the Fermi level are averaged over about 0.1 eV.", "The formation energy is relative to fcc Sr (ferromagnetic in r²SCAN, unlike the real metal; the moments lower that metal by about 8 meV per Sr atom), fcc Ir, tetragonal In and diamond Ge.", "Our list of phases has no other structure of this formula, so none was compared."], "structure": {"cell": {"a": 7.509, "c": 4.622}, "sites": [["Sr", "3f", 0.4141, 0, 0], ["Ir", "1a", 0, 0, 0], ["In", "3g", 0.7649, 0, 0.5], ["Ge", "2d", "1/3", "2/3", 0.5]], "relaxed_in": "r²SCAN", "before_relaxation": {"source": "a calculated one from the Alexandria database", "space_group": "P-62m", "cell": {"a": 7.584, "c": 4.632}, "sites": [["Sr", "3f", 0.414, 0, 0], ["Ir", "1a", 0, 0, 0], ["In", "3g", 0.7641, 0, 0.5], ["Ge", "2d", "1/3", "2/3", 0.5]]}}, "values": {"formation_energy_eV_per_atom": -0.577, "energy_above_hull_meV_per_atom": 94, "cohesive_energy_eV_per_atom": 3.63, "band_gap_eV": 0.0, "states_at_fermi_level_per_eV_per_atom": 0.7, "unenhanced_sommerfeld_coefficient_mJ_per_K2_per_mol_of_atoms": 1.65, "density_g_per_cm3": 6.95, "volume_Å3_per_atom": 25.08, "magnetic_order": "none", "formation_energy_with_spin_orbit_eV_per_atom": -0.575, "band_gap_with_spin_orbit_eV": 0.0, "states_at_fermi_level_with_spin_orbit_per_eV_per_atom": 0.68, "dimensions_of_bonding": 3, "is_polar": false, "nearest_neighbours_Å": {"Ir–In": 2.91, "In–Ge": 2.94, "Sr–Ir": 3.11}, "neighbours": {"Sr": "1 Ir at 3.11 Å, 4 Ge at 3.23 Å, 6 In (2 at 3.50 and 4 at 3.55 Å) and 4 Sr at 3.92 Å", "Ir": "6 In at 2.91 Å and 3 Sr at 3.11 Å", "In": "2 Ir at 2.91 Å, 2 Ge at 2.94 Å, 2 In at 3.06 Å and 6 Sr (2 at 3.50 and 4 at 3.55 Å)", "Ge": "3 In at 2.94 Å and 6 Sr at 3.23 Å"}, "lowest_mixture_of_other_formulas": [{"formula": "SrIn2", "space_group": "P6_3/mmc", "share_of_atoms": 0.5, "formation_energy_eV_per_atom": -0.621, "structure_is_from": "the Materials Project"}, {"formula": "SrIr2Ge2", "space_group": "I4/mmm", "share_of_atoms": 0.278, "formation_energy_eV_per_atom": -0.721, "structure_is_from": "the Materials Project"}, {"formula": "SrGe", "space_group": "Cmcm", "share_of_atoms": 0.222, "formation_energy_eV_per_atom": -0.721, "structure_is_from": "the Materials Project"}], "energy_above_that_mixture_meV_per_atom": 94}, "notes_on_the_results": {"notes": ["No moments survive from a start with parallel spins. The first, coarse run had moments, which died in the relaxation."]}, "run_times": {"relaxation_and_ground_state": ["The learned potential PET-MAD, first guess at the structure, which DFT may not use (9 atoms): 11 s on 4 vCPUs (AMD EPYC).", "r²SCAN single point, 4 runs (9 atoms): from 14 s (200 k-points, light settings) to 44 s (45 k-points, spin-polarised) on 4 vCPUs (Intel Xeon), summing to 1.9 min.", "r²SCAN relaxation, 3 runs (9 atoms): from 10 s (539 k-points, 4 steps) to 42 s (200 k-points, spin-polarised, 6 steps) on 16 vCPUs, summing to 87 s.", "r²SCAN single point with band energies (9 atoms, 243 k-points, bands at 108 k-points): 8 s on 16 vCPUs (AMD EPYC).", "r²SCAN single point with density of states (9 atoms, 112 k-points, 896-point k-mesh for the density of states): 53 s on 4 vCPUs (Intel Xeon).", "r²SCAN+SOC single point with density of states (9 atoms, 112 k-points, 896-point k-mesh for the density of states): 22 s on 16 vCPUs (AMD EPYC).", "Together these used 43 vCPU-minutes."]}}